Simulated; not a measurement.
{"formula": "Ca2YWO6", "space_group": "C2/m", "property": "effective masses", "method": {"name": "r²SCAN+U without spin–orbit coupling or phonons, as the bare bands' conductivity masses, averaged over each edge's carriers at 300 K", "program": "The DFT code and BoltzTraP2 26.3.1"}, "notes": ["A carrier's mass is the harmonic mean over directions.", "The distance to the next band is the least at one k-point, among the states within 0.1 eV of the edge.", "The masses are averaged over magnetic domains.", "Spin–orbit coupling on its heavy atoms can change the masses markedly.", "The moments are held in their order, which a real crystal may have lost at 300 K. Another order, even of nearly the same energy, can halve or double a heavy mass.", "Values are capped at 50 mₑ. A heavier mass is only rough, and the interpolation's noise can make it far too light.", "These masses can depend strongly on the U, and with the same U two codes differed by a quarter in one of our tests. Real carriers in such a crystal may hop as small polarons, which are left out.", "The remaining notes are on the crystal's structure and ground state.", "The gap in r²SCAN+U may be too narrow, but a U on Mo or W can also open a gap in a crystal that is really a metal.", "The magnetic orders were compared without spin–orbit coupling, which is strong on W, and can change which is lowest.", "r²SCAN+U can choose the wrong magnetic order, or give one to a crystal that really has none.", "A U can give moments to a compound with one d electron that really has none, as it does the metal SrVO₃, and VO₂, whose ions really pair."], "caution": "Some of these results are doubtful; see the notes after them.", "structure": {"cell": {"a": 9.744, "b": 5.799, "c": 5.704, "beta": 124.89}, "sites": [["Ca", "4i", 0.2479, 0, 0.7145], ["Y", "2a", 0, 0, 0], ["W", "2d", 0, 0.5, 0.5], ["O", "4i", 0.2755, 0, 0.1556], ["O", "8j", 0.0689, 0.2596, 0.3327]], "relaxed_in": "r²SCAN+U (U = 3 eV on W)", "starting_structure": "a calculated one from the Alexandria database"}, "values": {"electron_mass_mₑ": 1.2, "electron_masses_by_direction_mₑ": {"at 4° from the normal to the bc plane": 0.89, "along b": 1.4, "at 4° from c": 1.5}, "electron_density_of_states_mass_mₑ": 2.4, "effective_density_of_conduction_states_at_300_K_per_cm3": 9.4e+19, "distance_to_the_next_conduction_band_of_its_spin_eV": 0.11, "hole_mass_mₑ": 5.8, "hole_masses_by_direction_mₑ": {"along c": 3.7, "along b": 4.3, "normal to the bc plane": "over 50"}, "hole_density_of_states_mass_mₑ": 8.5, "effective_density_of_valence_states_at_300_K_per_cm3": 6.2e+20, "distance_to_the_next_valence_band_of_its_spin_eV": 2.31}, "ground_state": {"method": "r²SCAN+U", "program": "dft", "energy_above_hull_meV_per_atom": 83, "magnetic_order": "antiferromagnetic"}, "notes_on_the_results": {"notes": ["Holes: 3.74 mₑ along c, 4.35 along b and 61 normal to the bc plane, with a harmonic mean of 5.84. Their density-of-states mass, with all bands and valleys, is 8.51 mₑ. At the edge's own wavevector, the next band of its spin lies 2.43 eV lower. Among the states within 0.1 eV of the edge, that vertical distance falls to about 2.31 eV.", "The magnetic cell is twice as large as the crystal's primitive cell. That folds the bands, so the next band can be the same one, brought from another wavevector.", "The remaining notes are on the crystal's structure and ground state.", "The lowest calculated mixture of competing phases rests on the fitted energy of W, with which that metal's compounds are usually off by 0.1 eV for each of its atoms, and seldom by over 0.3. Alloys and other metal-rich compounds of W are left out in r²SCAN+U, and one of them might lower the mixture."], "on_the_method": {"known_error": "We have no test on magnets or on bands as narrow as its holes', whose masses depend strongly on the functional and the U, and whose real carriers often hop as small polarons."}}, "run_times": {"this_property": ["r²SCAN+U single point with band energies, 5 runs (20 atoms, 192 k-points, spin-polarised): from 47 s to 70 s (both of those: bands at 320 k-points) on 16 vCPUs (AMD EPYC), summing to 4.8 min.", "BoltzTraP2, band interpolation and Boltzmann transport (20 atoms, 8 bands, 628 irreducible k-points): 9 s on 4 vCPUs (Intel Xeon).", "Together these used 78 vCPU-minutes."]}}